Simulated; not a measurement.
{"material": "perovskite BaZrO₃ with 1 C for Zr in 8 formula units, stress-free", "wanted": "its permittivity, soft modes and gap, as a capacitor's dielectric", "series": ["perovskite BaMO₃ with 1 C for M in 8 formula units, stress-free: M changes", "perovskite BaZrO₃ with 1 M for Zr in 8 formula units, stress-free: M changes", "perovskite AZrO₃ with 1 C for Zr in 8 formula units, stress-free: A changes"], "method": "Plane-wave PAW DFT in VASP 6.6.1 (a patched build, r10), at 0 K and without spin, in a neutral periodic cell, Ba₈Zr₇CO₂₄. It has a cutoff of 600 eV, mostly the GW potentials, a correction for Pulay stress, and 8 k-points, moved a quarter of a step off Γ. The learned potential PET-MAD searched for distortions from 34 shaken starts, and PBEsol relaxed its lowest minimum. Each functional relaxed the atoms and the lattice itself, and went on downhill wherever a vibration at Γ was unstable, alone or with a strain, whose stiffness was taken from the learned potential. So only distortions with this cell's period were tried. Force constants are by central differences: along all 117 directions in PBEsol, and along the soft and polar ones (24 in r²SCAN+rVV10 and 28 in the LDA) in the others, with PBEsol's between the rest. Optical permittivities and Born charges are by perturbation theory, which VASP doesn't have for meta-GGAs. So each permittivity that is labelled r²SCAN+rVV10 has that functional's structure and forces, but PBEsol's optical part and Born charges on that structure. For fields of 1 MV/cm, the atoms are relaxed at fixed strain under the field's forces on their zero-field Born charges, with the symmetry that the field leaves. Gaps are on a finer mesh through Γ. A hybrid's is for the r²SCAN+rVV10 structure, as PBEsol's gap there plus the hybrid's change from it on a coarse mesh. The dielectric-dependent hybrid is PBE0 with its share of exact exchange set to 1 over PBEsol's mean optical permittivity there.", "definitions": "Permittivities are relative and at fixed strain, for one domain with classical ions at 0 K, and have no part from moving walls, hopping defects or carriers. a, b and c are the conventional axes of the ideal perovskite structure, as this cell deforms them. Where it shears them, values along a, b and c are along the three perpendicular directions that lie nearest to them. A mean is a third of the trace. A numerical range is for every force constant being 0.1 eV/Å² stiffer or softer, and a permittivity is given as over a value where a direction that carries a dipole is too flat to resolve. The permittivity between two fields is the change in electric displacement over the change in field, each applied to the relaxed cell. An axis's soft mode is the lowest transverse vibration that gives at least a tenth of the ions' permittivity along it, or else the one that gives most. Where several give about a tenth, a slight change in the forces can change which that is. A negative frequency is an imaginary one. A polar distortion is one that allows a polarisation which the ions on their ideal sites wouldn't, and may be only a dopant's off-centring. Shifts are from the nearest ideal sites, less the anions' mean shift. Their polarisation has no part from the electrons, and includes that of the atoms that move around a dopant or vacancy, which isn't ferroelectricity. Space groups hold within 0.012 Å, and coordinations are Hoppe's effective ones. A cell's framework is the bonds of the cations on Zr's sites, up to 1.3 times each one's mean length. The cell counts as its phase while it keeps most of the ideal framework's bonds, gains few others, and keeps roughly its shape, so it may be tilted, distorted, or rebuilt around a dopant.", "known_errors": ["Against measurements, where the first method is judged by marks that were set beforehand. In these checks alone, a cell with any polar distortion counts as having a 1/ε of 0, since none of the measured crystals is ferroelectric.", "1/ε of zirconates, hafnates, scandates and like perovskites at room temperature, in r²SCAN+rVV10, PBEsol and the LDA: 22 values are off by a mean 10%, 13% and 11%, or with signs −2.5%, −8% and −2.3% (mark 20%). That passes.", "1/ε between undoped oxides or their axes, in r²SCAN+rVV10, PBEsol and the LDA: 20 changes are off by 23%, 24% and 26% of their mean size (mark 50%); the sign is right in 20, 20 and 20 of 20 (mark 80%). That passes. Scored again afterwards, with each polar cell's own permittivity: 20 changes are off by 24%, 26% and 26% of their mean size; the sign is right in 20, 19 and 20 of 20.", "1/ε with doping or alloying, in rutile, perovskites and MgO, where Al in rutile has only a sign, in r²SCAN+rVV10, PBEsol and the LDA: 7 changes are off by 132%, 122% and 136% of their mean size (mark 50%); the sign is right in 8, 5 and 7 of 10 (mark 80%). That misses. Scored again afterwards, with each polar cell's own permittivity: 7 changes are off by 62%, 72% and 63% of their mean size; the sign is right in 8, 6 and 7 of 10.", "The permittivity in a field has no check against measurements for such oxides.", "Undoped oxides' soft modes at room temperature, in r²SCAN+rVV10, PBEsol and the LDA: 11 values are off by a mean 17%, 27% and 15%, or with signs −14%, −27% and −9% (mark 15%). That misses.", "Undoped oxides' lattice constants at room temperature, in r²SCAN+rVV10, PBEsol and the LDA: 12 values are off by a mean 0.2%, 0.3% and 1.2%, or with signs −0.2%, −0.3% and −1.2% (mark 0.5%). That passes.", "Undoped oxides' optical permittivity, which for the first method is PBEsol's on its structure, in r²SCAN+rVV10, PBEsol and the LDA: 7 values are off by a mean 15%, 16% and 15%, or with signs 15%, 16% and 15% (mark 10%). That misses.", "Undoped oxides' gaps, mostly optical ones, in HSE06, the dielectric-dependent hybrid, r²SCAN+rVV10, PBEsol and the LDA: 18 values are off by a mean 8%, 6%, 29%, 42% and 40%, or with signs −2.6%, 3.0%, −29%, −42% and −40% (mark 10%); 11 changes are off by 38%, 20%, 38%, 48% and 43% of their mean size (mark 50%); the sign is right in 10, 11, 10, 9 and 10 of 11 (mark 80%). That passes.", "A ferroelectric cell's permittivity is that of one frozen domain. So a dopant or strain that makes it more polar can lower it here, and yet raise it at room temperature, by bringing the Curie point nearer. No such permittivity has a check against measurements.", "A finer k-mesh moved a soft mode's force constant by up to 0.1 eV/Å² in rutile, anatase and SrTiO₃, which is about 3% of a permittivity of 100, and 30% of one of 1,000. Equivalent axes can differ by as much. Four cases were repeated whole on finer meshes, which moved their gaps by under 1%.", "In the first 63 repeats in Quantum ESPRESSO, with other potentials, PBEsol's 1/ε differed by a median 3%. Soft crystals differed more: KTaO₃'s permittivity was about 330 here and 2,500 there, and BaO's 109 and 75.", "A doped cell is one arrangement, and not an average over them. So the arrangement, and the cell's shape, can decide the sign of a change, and of a trend with the share.", "The learned potential slightly favours polar forms. Of the first 135 cells that were searched again from another seed, two ended lower, by 1 and 4 meV per formula unit. "], "doubts": ["Some of these results are doubtful; see the notes after them."], "static_permittivity_along_a_b_c": {"r²SCAN+rVV10": [57.1, 57.1, 57.1], "PBEsol": [39.1, 43.0, 43.0], "LDA": [35.1, 37.7, 37.7]}, "mean_static_permittivity": {"r²SCAN+rVV10": 57.1, "PBEsol": 41.7, "LDA": 36.9}, "principal_static_permittivities": {"r²SCAN+rVV10": [33.8, 68.8, 68.8], "PBEsol": [37.9, 42.9, 44.4], "LDA": [33.9, 36.5, 40.2]}, "optical_permittivity_along_a_b_c": {"PBEsol on the r²SCAN+rVV10 structure": [4.63, 4.63, 4.63], "PBEsol": [4.62, 4.65, 4.65], "LDA": [4.63, 4.67, 4.67]}, "along c (the most polarisable axis in PBEsol)": {"static_permittivity's_numerical_range": {"r²SCAN+rVV10": [38.5, "no upper bound"], "PBEsol": [40.6, 47.3], "LDA": [36.0, 40.9]}, "permittivity_between_fields_of_±1_MV_per_cm": {"r²SCAN+rVV10": 45.4, "PBEsol": 44.0, "LDA": 38.3}, "polarisation_gained_in_each_field_uC_per_cm2": {"r²SCAN+rVV10": [4.12, 3.75], "PBEsol": [3.69, 3.92], "LDA": [3.23, 3.37]}, "energy_stored_in_each_field_J_per_cm3": {"r²SCAN+rVV10": [1.97, 1.68], "PBEsol": [1.83, 2.0], "LDA": [1.62, 1.71]}}, "soft_mode_along_a_b_c_per_cm": {"r²SCAN+rVV10": [19, 19, 19], "PBEsol": [113, 115, 115], "LDA": [119, 207, 207]}, "its_share_of_the_ions'_permittivity": {"r²SCAN+rVV10": [0.41, 0.41, 0.41], "PBEsol": [0.21, 0.1, 0.1], "LDA": [0.18, 0.1, 0.1]}, "the_cell's_lowest_and_highest_optical_vibration_per_cm": {"PBEsol": [31, 1372]}, "gap_eV": {"r²SCAN+rVV10": 3.9, "PBEsol": 3.4, "LDA": 3.43, "HSE06": 4.92, "dielectric-dependent hybrid": 5.36}, "dielectric-dependent_hybrid's_share_of_exact_exchange": 0.216, "space_group": {"r²SCAN+rVV10": "R3m, with a polar distortion", "PBEsol": "Cm, with a polar distortion", "LDA": "Cm, with a polar distortion"}, "a_b_c_A": {"r²SCAN+rVV10": [4.192, 4.192, 4.192], "PBEsol": [4.173, 4.181, 4.181], "LDA": [4.134, 4.146, 4.146]}, "angles_deg": {"r²SCAN+rVV10": [90.6, 89.4, 90.6], "PBEsol": [90.7, 89.4, 90.6], "LDA": [90.7, 89.4, 90.6]}, "volume_per_formula_unit_A3": {"r²SCAN+rVV10": 73.68, "PBEsol": 72.91, "LDA": 71.03}, "mean_polar_shift_of_Zr_along_a_b_c_A": {"r²SCAN+rVV10": [-0.051, 0.051, -0.051], "PBEsol": [-0.061, 0.045, -0.045], "LDA": [-0.062, 0.041, -0.041]}, "polarisation_of_the_ions'_shifts_by_formal_charges_uC_per_cm2": {"r²SCAN+rVV10": 25.6, "PBEsol": 26.0, "LDA": 25.9}, "mean_angle_at_the_anions_that_join_octahedra_deg": {"r²SCAN+rVV10": 170.7, "PBEsol": 167.3, "LDA": 166.4}, "what_explains_them_in_r²SCAN+rVV10": {"by_element": {"Ba": {"mean_bond_A": 2.951, "shortest_bond_A": 2.763, "coordination": 11.5, "largest_shift_A": 0.36, "mean_PBEsol_born_charge_along_a_b_c_e": [2.76, 2.76, 2.76]}, "Zr": {"mean_bond_A": 2.077, "shortest_bond_A": 1.894, "coordination": 5.5, "largest_shift_A": 0.16, "mean_PBEsol_born_charge_along_a_b_c_e": [5.64, 5.64, 5.64]}, "C": {"mean_bond_A": 1.293, "shortest_bond_A": 1.293, "coordination": 3.0, "largest_shift_A": 1.17, "mean_PBEsol_born_charge_along_a_b_c_e": [2.56, 2.56, 2.56]}, "O": {"largest_shift_A": 0.41, "mean_PBEsol_born_charge_along_a_b_c_e": [-2.67, -2.67, -2.67]}}, "framework's_bonds": {"ideal": 48, "lost": 3, "new": 0}, "valence_edge": {"over_the_mean_potential_at_the_oxygen_cores_eV": 121.9, "elements'_shares": {"O": 0.99}}, "conduction_edge": {"over_the_mean_potential_at_the_oxygen_cores_eV": 125.8, "elements'_shares": {"Zr": 0.88, "Ba": 0.06, "O": 0.05}}}, "changes": {"from": "perovskite BaZrO₃, stress-free", "1000 over the mean static permittivity": {"r²SCAN+rVV10": -3.1, "PBEsol": 6.0, "LDA": 6.6, "methods_agree_on_the_sign": "no"}, "the permittivity between fields of ±1 MV/cm along the most polarisable axis": {"r²SCAN+rVV10": -3.0, "PBEsol": -12.2, "LDA": -11.5, "methods_agree_on_the_sign": "yes"}, "the gap, in eV": {"r²SCAN+rVV10": 0.16, "PBEsol": 0.15, "LDA": 0.15, "HSE06": 0.17, "dielectric-dependent hybrid": 0.29, "methods_agree_on_the_sign": "yes"}}, "r²SCAN+rVV10_structure": {"cell_A": [[8.385, -0.043, 0.043], [-0.043, 8.385, -0.043], [0.043, -0.043, 8.385]], "fractional_positions": {"Ba": "0.0119 0.0084 0.9916; 0.0004 0.9989 0.5004; 0.0004 0.4996 0.0011; 0.9805 0.5195 0.4805; 0.4855 0.0145 0.9855; 0.4916 0.0084 0.5119; 0.4916 0.4881 0.9916; 0.5011 0.4996 0.5004", "Zr": "0.2483 0.2517 0.2482; 0.2516 0.7488 0.2512; 0.2483 0.7518 0.7483; 0.7512 0.2484 0.2512; 0.7482 0.2517 0.7483; 0.7439 0.7561 0.2439; 0.7512 0.7488 0.7516", "C": "0.1751 0.3249 0.6751", "O": "0.2547 0.2453 0.0224; 0.0014 0.2496 0.2644; 0.2512 0.9994 0.2723; 0.2339 0.2661 0.5443; 0.0443 0.2661 0.7339; 0.2547 0.9776 0.7547; 0.2512 0.7277 0.0006; 0.9994 0.7514 0.2486; 0.2504 0.4986 0.2644; 0.2504 0.7356 0.5014; 0.0014 0.7356 0.7504; 0.2339 0.4557 0.7339; 0.7723 0.2488 0.0006; 0.5006 0.2488 0.2723; 0.7499 0.0017 0.2499; 0.7644 0.2496 0.5014; 0.5224 0.2453 0.7547; 0.7723 0.9994 0.7512; 0.7499 0.7501 0.9983; 0.4983 0.7501 0.2499; 0.7486 0.5006 0.2486; 0.7486 0.7514 0.4994; 0.5006 0.7277 0.7512; 0.7644 0.4986 0.7504"}}, "notes_on_the_results": {"doubts": ["In r²SCAN+rVV10 a vibration that carries a dipole is so soft that the static permittivity along c (the most polarisable axis in PBEsol) is uncertain by more than 20%.", "In r²SCAN+rVV10, PBEsol and the LDA the cell is polar, so its permittivity may be a frozen ferroelectric's, and far from that at room temperature.", "In r²SCAN+rVV10 a vibration is so flat that the space group, and the directions of any tilts or polarisation, aren't settled."]}, "run_times": ["a search with the learned potential PET-MAD (40 atoms): 207 s on 16 vCPUs (Intel Xeon).", "PBEsol relaxation in VASP, 3 runs (40 atoms): 793 to 1,240 s each on 32 vCPUs (AMD EPYC, Intel Xeon).", "PBEsol forces on displaced atoms in VASP, 8 runs (40 atoms): 1,532 to 3,845 s each on 32 vCPUs (AMD EPYC, Intel Xeon).", "r²SCAN+rVV10 relaxation in VASP, 4 runs (40 atoms): 1,980 to 2,662 s each on 32 vCPUs (AMD EPYC, Intel Xeon).", "PBEsol permittivity and Born charges by perturbation theory in VASP, 2 runs (40 atoms): 2,602 to 3,390 s each on 32 vCPUs (Intel Xeon).", "r²SCAN+rVV10 forces on displaced atoms in VASP, 3 runs (40 atoms): 949 to 1,769 s each on 32 vCPUs (AMD EPYC, Intel Xeon).", "r²SCAN+rVV10 relaxation under constant forces in VASP, 4 runs (40 atoms): 1,632 to 2,359 s each on 32 vCPUs (Intel Xeon).", "r²SCAN+rVV10 levels on a fine mesh in VASP (40 atoms): 1,152 s on 32 vCPUs (AMD EPYC).", "PBEsol relaxation under constant forces in VASP, 2 runs (40 atoms): 346 to 656 s each on 32 vCPUs (AMD EPYC, Intel Xeon).", "PBEsol levels on a fine mesh in VASP, 2 runs (40 atoms): 646 to 795 s each on 32 vCPUs (AMD EPYC).", "LDA relaxation in VASP (40 atoms): 445 s on 32 vCPUs (Intel Xeon).", "LDA forces on displaced atoms in VASP, 6 runs (40 atoms): 222 to 1,404 s each on 32 vCPUs (AMD EPYC, Intel Xeon).", "LDA permittivity and Born charges by perturbation theory in VASP (40 atoms): 2,614 s on 32 vCPUs (AMD EPYC).", "LDA relaxation under constant forces in VASP, 2 runs (40 atoms): 686 to 784 s each on 32 vCPUs (Intel Xeon).", "LDA levels on a fine mesh in VASP (40 atoms): 742 s on 32 vCPUs (AMD EPYC).", "HSE06 single point in VASP (40 atoms): 969 s on 32 vCPUs (AMD EPYC).", "dielectric-dependent hybrid single point in VASP (40 atoms): 695 s on 32 vCPUs (AMD EPYC)."]}